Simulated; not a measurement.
{"formula": "CeS", "space_group": "Fm-3m", "property": "relaxed structure and ground state", "method": {"name": "BLYP", "program": "dft", "in_general": "The crystal is relaxed with density functional theory in a plane-wave PAW code, using BLYP, a GGA functional, with spin. DFT starts from a learned potential's guess (PET-MAD or PET-OMat) where that lies near the starting structure, and from the starting structure too where the guess goes far. A few collinear magnetic orders are tried wherever a moment survives, and the relaxation keeps the starting symmetry unless such an order lowers it. All this is at 0 K, for perfectly ordered crystals, without zero-point energy, spin–orbit coupling, a Hubbard U or long-range dispersion forces.", "caveats": ["The ground state's runs didn't search the filling of the open d or f shell, so a state of lower energy, perhaps with a gap, may have been missed."]}, "notes": ["Ce's 4f electrons are in the valence. Functionals often place such levels poorly, and we haven't tested BLYP on them."], "caution": "Some of these results are doubtful; see the notes after them.", "structure": {"cell": {"a": 5.858}, "sites": [["Ce", "4a", 0, 0, 0], ["S", "4b", 0.5, 0.5, 0.5]], "relaxed_in": "BLYP", "starting_structure": "a measured one from the Crystallography Open Database", "before_relaxation": {"space_group": "Fm-3m", "cell": {"a": 5.778}, "sites": [["Ce", "4a", 0, 0, 0], ["S", "4b", 0.5, 0.5, 0.5]]}}, "values": {"volume_Å3_per_atom": 25.13, "density_g_per_cm3": 5.69, "formation_energy_eV_per_atom": -2.092, "band_gap_eV": 0.0, "magnetic_order": "antiferromagnetic", "net_spin_moment_μB_per_formula_unit": 0.0, "largest_atomic_spin_moment_μB": 0.86}, "measured": ["Measured at an unlisted temperature: a = 5.778 Å (Wyckoff, Crystal Structures, volume 1, 1963; COD 9008614). The relaxed volume is 4.2% larger."], "notes_on_the_results": {"notes": ["Relaxed CeS: space group Fm-3m, 2 atoms in the primitive cell, 25.13 Å³ per atom, 5.69 g/cm³", "Neighbours: Ce has 6 S at 2.93 Å [CeS₆ octahedron]. S has 6 Ce at 2.93 Å.", "Formation energy: −2.092 eV per atom, from fcc Ce (space group Fm-3m) and orthorhombic S₈ (space group Fddd).", "Magnetism: antiferromagnetic, with no net moment. Spins are opposed in half of the Ce–Ce pairs at 4.14 Å and in all at 5.86 Å. The spins form alternating (111) layers, 3.4 Å apart. The pairs that S bridges at over 140° are Ce–S–Ce at 5.86 Å (180°), all opposed. The moments within atomic spheres, whose radii are about 0.4 of each atom's shortest bond and so grow with it, are Ce ±0.86 μB.", "This is the lowest state found from 13 collinear starts. On the structure to which parallel spins first relaxed, rougher runs with fewer k-points give the states these energies in meV per Ce, by the share of Ce–Ce pairs that are opposed: this order (half at 4.13 Å and all at 5.84 Å), −25; 2/3 at 4.13 Å and 1/3 at 5.84 Å, −24; 2/3 at 4.13 Å and none at 5.84 Å, −23; parallel, 0. With each relaxed and with the full k-points, this state lies 16.6 meV per Ce below parallel spins. The list leaves out the state without moments, which lies at +6.6.", "Parallel spins gain 9.3 meV per Ce on leaving the crystal's symmetry, under which the electrons share a degenerate level's orbitals equally. That comes from filling some of those orbitals rather than others, together with the distortion, and mostly from the filling if the atoms hardly move. The comparison of the orders allows for it.", "Spin–orbit coupling, which is left out here, splits an f shell's levels by itself, so the real crystal may have no such gain and no such distortion.", "This order strains the crystal by up to 0.9%, which is averaged out in the structure above.", "Band gap (BLYP): none, so it is a metal. The density of states at the Fermi level, averaged over about 0.1 eV, is 2.53 per eV per atom."]}, "run_times": {"this_calculation": ["BLYP single point, 27 runs: from 1 s (2 atoms, 10×10×10 k-mesh, light settings) to 43 s (4 atoms, 500 k-points, spin-polarised, light settings) on 4 vCPUs, summing to 4.0 min.", "BLYP relaxation, 7 runs: from 3 s (2 atoms, 16×16×16 k-mesh, 2 steps) to 32 s (4 atoms, 392 k-points, spin-polarised, 4 steps) on 4 vCPUs, summing to 1.8 min.", "BLYP relaxation, 5 runs (spin-polarised): from 11 s (4 atoms, 2,048 k-points, 4 steps) to 2.7 min (4 atoms, 2,048 k-points, 5 steps) on 16 vCPUs, summing to 5.0 min.", "BLYP relaxation, with its SCF unconverged, 2 runs (2 atoms, spin-polarised): 16 s (12×12×12 k-mesh) and 83 s (16×16×16 k-mesh, 1 step) on 4 vCPUs (AMD EPYC).", "BLYP relaxation, with its SCF unconverged (4 atoms, 2,048 k-points, spin-polarised, 1 step): 76 s on 16 vCPUs (Intel Xeon).", "BLYP single point with band energies (4 atoms, 2,048 k-points, bands at 213 k-points, spin-polarised): 35 s on 4 vCPUs (Intel Xeon).", "Together these used 2.2 vCPU-hours."]}}